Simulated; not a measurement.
{"formula": "LaPd2Sn2", "space_group": "P2_1/m", "property": "plasma frequency and Fermi velocity", "method": {"name": "r²SCAN", "program": "The DFT code and BoltzTraP2 26.3.1", "known_error": "In our tests on 28 metals, its plasma frequencies missed the measured ones by 13% in the median and were mostly too high, most of all in the magnets Fe and FeSn, at 1.7 and 2.6 times the measured."}, "notes": ["BoltzTraP2 interpolated the bands from 1806 irreducible k-points. The sums over the Fermi surface are at 300 K, without spin–orbit coupling. The plasma frequency is Drude's, unscreened. All electrons are taken to have one mean free path λ, which isn't calculated. Correlations that make electrons heavier are left out."], "values": {"plasma_frequency_eV": 4.57, "rms_fermi_velocity_1e5_m_per_s": 5.91, "resistivity_times_mean_free_path_1e-16_ohm_m2": 14.5, "lowest_plasma_frequency_eV": 3.55, "highest_plasma_frequency_eV": 5.04, "resistivity_times_mean_free_path_along_best_axis_1e-16_ohm_m2": 12.1, "resistivity_times_mean_free_path_along_worst_axis_1e-16_ohm_m2": 23.7}, "structure": {"cell": {"a": 4.653, "b": 4.635, "c": 10.566, "beta": 91.2}, "sites": [["La", "2e", 0.2397, 0.25, 0.244], ["Pd", "2e", 0.2564, 0.25, 0.6287], ["Pd", "2e", 0.7867, 0.25, 0.0009], ["Sn", "2e", 0.2778, 0.25, 0.877], ["Sn", "2e", 0.7506, 0.25, 0.5002]], "relaxed_in": "r²SCAN", "starting_structure": "a calculated one from the Alexandria database"}, "ground_state": {"method": "r²SCAN", "program": "dft", "energy_above_hull_meV_per_atom": 0, "magnetic_order": "none"}, "notes_on_the_results": {"notes": ["The plasma frequency is 5.04 eV along b, 4.98 at 3° from a and 3.55 at 3° from the normal to the ab plane, with a root mean square of 4.57. On their own k-mesh, these sums have 0.52 states per eV and atom at the Fermi level.", "The resistivity times λ is 23.7 × 10⁻¹⁶ Ω m² at 2° from the normal to the ab plane and 12.1 across that direction, with a harmonic mean of 14.5."]}, "run_times": {"this_property": ["r²SCAN single point with band energies, 8 runs (10 atoms, 196 k-points): from 12 s (bands at 96 k-points) to 35 s (bands at 903 k-points) on 16 vCPUs (AMD EPYC), summing to 3.4 min.", "BoltzTraP2, band interpolation and Boltzmann transport, 4 runs (10 atoms, 7 bands): from 5 s (96 irreducible k-points) to 18 s (1,806 irreducible k-points) on 4 vCPUs (AMD EPYC), summing to 36 s.", "Together these used 56 vCPU-minutes."]}}